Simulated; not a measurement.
{"formula": "SrLa3Ir8", "space_group": "R3m", "property": "plasma frequency and Fermi velocity", "method": {"name": "r²SCAN", "program": "The DFT code and BoltzTraP2 26.3.1", "known_error": "In our tests on 28 metals, its plasma frequencies missed the measured ones by 13% in the median and were mostly too high, most of all in the magnets Fe and FeSn, at 1.7 and 2.6 times the measured."}, "notes": ["BoltzTraP2 interpolated the bands from 663 irreducible k-points. The sums over the Fermi surface are at 300 K, without spin–orbit coupling. The plasma frequency is Drude's, unscreened. All electrons are taken to have one mean free path λ, which isn't calculated. Correlations that make electrons heavier are left out."], "values": {"plasma_frequency_eV": 2.71, "rms_fermi_velocity_1e5_m_per_s": 2.59, "resistivity_times_mean_free_path_1e-16_ohm_m2": 19.3, "lowest_plasma_frequency_eV": 2.57, "highest_plasma_frequency_eV": 2.77, "resistivity_times_mean_free_path_along_best_axis_1e-16_ohm_m2": 18.4, "resistivity_times_mean_free_path_along_worst_axis_1e-16_ohm_m2": 21.5}, "structure": {"cell": {"a": 5.445, "c": 26.697}, "sites": [["Sr", "3a", 0, 0, 0], ["La", "3a", 0, 0, 0.1239], ["La", "3a", 0, 0, 0.5009], ["La", "3a", 0, 0, 0.627], ["Ir", "3a", 0, 0, 0.313], ["Ir", "3a", 0, 0, 0.8129], ["Ir", "9b", 0.166, 0.834, 0.3967], ["Ir", "9b", 0.1672, 0.8328, 0.8958]], "relaxed_in": "r²SCAN", "starting_structure": "a calculated one from the Alexandria database"}, "ground_state": {"method": "r²SCAN", "program": "dft", "energy_above_hull_meV_per_atom": 7, "magnetic_order": "none"}, "notes_on_the_results": {"notes": ["The plasma frequency is 2.77 eV in the ab plane and 2.57 along c, with a root mean square of 2.71. On their own k-mesh, these sums have 0.79 states per eV and atom at the Fermi level.", "The resistivity times λ is 18.4 × 10⁻¹⁶ Ω m² in the ab plane and 21.5 along c, with a harmonic mean of 19.3."]}, "run_times": {"this_property": ["r²SCAN single point with band energies (12 atoms, 196 k-points, bands at 48 k-points): 37 s on 4 vCPUs (AMD EPYC).", "r²SCAN single point with band energies, 6 runs (12 atoms, 196 k-points): from 15 s (bands at 98 k-points) to 51 s (bands at 320 k-points) on 16 vCPUs (AMD EPYC), summing to 3.9 min.", "BoltzTraP2, band interpolation and Boltzmann transport, 4 runs (12 atoms, 7 bands): from 3 s (48 irreducible k-points) to 5 s (663 irreducible k-points) on 4 vCPUs (AMD EPYC), summing to 15 s.", "Together these used 65 vCPU-minutes."]}}